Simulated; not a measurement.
{"formula": "LaOs2", "space_group": "P6_3/mmc", "property": "relaxed structure and ground state", "method": {"name": "BLYP", "program": "dft", "in_general": "The crystal is relaxed with density functional theory in a plane-wave PAW code, using BLYP, a GGA functional, with spin. DFT starts from a learned potential's guess (PET-MAD or PET-OMat) where that lies near the starting structure, and from the starting structure too where the guess goes far. A few collinear magnetic orders are tried wherever a moment survives, and the relaxation keeps the starting symmetry unless such an order lowers it. All this is at 0 K, for perfectly ordered crystals, without zero-point energy, spin–orbit coupling, a Hubbard U or long-range dispersion forces."}, "values": {"volume_Å3_per_atom": 20.43, "density_g_per_cm3": 14.07, "formation_energy_eV_per_atom": -0.175, "band_gap_eV": 0.0, "magnetic_order": "none"}, "structure": {"cell": {"a": 5.456, "c": 9.513}, "sites": [["La", "4f", "1/3", "2/3", 0.0664], ["Os", "2a", 0, 0, 0], ["Os", "6h", 0.8304, 0.6608, 0.25]], "relaxed_in": "BLYP", "starting_structure": "a calculated one from the Materials Project", "before_relaxation": {"space_group": "P6_3/mmc", "cell": {"a": 5.346, "c": 9.327}, "sites": [["La", "4f", "1/3", "2/3", 0.0651], ["Os", "2a", 0, 0, 0], ["Os", "6h", 0.8308, 0.6616, 0.25]]}}, "notes_on_the_results": {"notes": ["Relaxed LaOs₂: space group P6_3/mmc, 12 atoms in the primitive cell, 20.43 Å³ per atom, 14.07 g/cm³", "Neighbours: La has 12 Os (3 at 3.21, 6 at 3.24 and 3 at 3.38 Å) and 4 La (3 at 3.39 and 1 at 3.49 Å). Os1 has 6 Os at 2.87 Å and 6 La at 3.21 Å [icosahedron]. Os2 has 6 Os (2 at 2.68, 2 at 2.78 and 2 at 2.87 Å) and 6 La (4 at 3.24 and 2 at 3.38 Å) [icosahedron].", "Formation energy: −0.175 eV per atom, from double hcp La (space group P6_3/mmc) and hcp Os (space group P6_3/mmc).", "Magnetism: no moments. No lower state came from starting with parallel or opposed spins.", "Band gap (BLYP): none, so it is a metal. The density of states at the Fermi level, averaged over about 0.1 eV, is 1.11 per eV per atom."]}, "run_times": {"this_calculation": ["BLYP single point, 15 runs (12 atoms): from 6 s (192 k-points, light settings) to 60 s (196 k-points, spin-polarised, light settings) on 4 vCPUs, summing to 5.6 min.", "BLYP single point, 4 runs (spin-polarised, light settings): from 13 s (12 atoms, 196 k-points) to 28 s (24 atoms, 96 k-points) on 16 vCPUs, summing to 78 s.", "BLYP relaxation, 2 runs (12 atoms): 29 s (196 k-points, 4 steps) and 32 s (245 k-points, 7 steps) on 4 vCPUs (Intel Xeon).", "BLYP single point with band energies (12 atoms, 196 k-points, bands at 90 k-points): 23 s on 4 vCPUs (Intel Xeon).", "Together these used 49 vCPU-minutes."]}}